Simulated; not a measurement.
{"formula": "PdInSn2", "space_group": "P2_1/m", "property": "electric field gradients and quadrupole couplings", "method": {"name": "r²SCAN", "program": "our DFT code", "known_error": "In our tests on 74 crystals, 83 quadrupole couplings of various elements lay typically 10% from the measured ones, and within 25% four times in five, though small ones can be far off."}, "notes": ["The gradients are for atoms at rest. Vzz is the tensor's principal value of largest size. A coupling is the size of eQVzz/h, for the isotope's tabulated quadrupole moment Q (Stone, IAEA, INDC(NDS)-0833, 2021).", "Spin–orbit coupling is left out, which can move the gradients at and beside In and Sn. In our tests it moved some heavy elements' by next to nothing, and Bi's in Bi₂Se₃ by over half.", "The gradient at Pd is what is left of large parts that cancel. In our repeats of gradients over 0.3 × 10²¹ V/m² that passed our other checks, our DFT code's and VASP's sizes differed by over a quarter at 3 of 36 sites of Pd and 12 of 55 of Pt.", "The remaining notes are on the crystal's structure and ground state.", "r²SCAN puts grey tin, the reference for Sn, about 0.1 eV per atom too far below white tin, the metal (against the real difference in Mehl et al., arXiv:2010.07168). So a metal's formation energy can be about 0.1 eV too high for each Sn atom, as our fit to measured intermetallics also finds, with a wide scatter. That changes its energy above the hull only where elemental Sn is a competing phase."], "caution": "Some of these results are doubtful; see the notes after them.", "values": {"sites": {"Pd": {"Vzz_1e21_V_per_m2": -1.33, "asymmetry": 0.74, "isotope": "105Pd", "quadrupole_coupling_size_MHz": 21.3, "highest_NQR_line_MHz": 5.87}, "In": {"Vzz_1e21_V_per_m2": -8.94, "asymmetry": 0.97, "isotope": "115In", "quadrupole_coupling_size_MHz": 167, "highest_NQR_line_MHz": 25.6}, "Sn": {"Vzz_1e21_V_per_m2": -5.71, "asymmetry": 0.96}}}, "structure": {"cell": {"a": 4.252, "b": 8.649, "c": 5.221, "beta": 107.59}, "sites": [["Pd", "2e", 0.2682, 0.25, 0.4603], ["In", "2e", 0.9458, 0.25, 0.8785], ["Sn", "4f", 0.3281, 0.5477, 0.7128]], "relaxed_in": "r²SCAN", "starting_structure": "a calculated one from the Alexandria database"}, "ground_state": {"method": "r²SCAN", "program": "our DFT code", "energy_above_hull_meV_per_atom": 135, "magnetic_order": "none"}, "notes_on_the_results": {"notes": ["By Löwdin's projections, In's p orbital along the axis of Vzz holds 0.65 electrons, and the two across it 0.52 each on average. These counts move charge from anions to cations, so they compare only between sites with like neighbours, and to about 0.03 electron. In our tests an imbalance of under 0.2 electron followed the gradient poorly.", "At Pd and Sn, a coarser mesh of k-points may change the gradient by up to a quarter, or by 0.04 × 10²¹ V/m² where it is small.", "Where the asymmetry is near 1, Vzz's sign and axis say little."]}, "run_times": {"this_property": ["Our DFT code, r²SCAN single point with electric field gradients, 2 runs (8 atoms): 24 s (960 k-points) and 37 s (2,128 k-points) on 16 vCPUs (Intel Xeon).", "Our DFT code, r²SCAN single point (8 atoms, 480 k-points): 21 s on 16 vCPUs (Intel Xeon).", "Together these used 22 vCPU-minutes."]}}